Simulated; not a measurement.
{"formula": "ZrS2Br2", "space_group": "P-1", "property": "electric field gradients and quadrupole couplings", "method": {"name": "r²SCAN+rVV10", "program": "dft", "known_error": "In our tests on 74 crystals, 83 quadrupole couplings of various elements lay typically 10% from the measured ones, and within 25% four times in five, though small ones can be far off."}, "notes": ["The gradients are for atoms at rest. Vzz is the tensor's principal value of largest size. A coupling is the size of eQVzz/h, for the isotope's tabulated quadrupole moment Q (Stone, IAEA, INDC(NDS)-0833, 2021). A site's number counts its element's sites in the structure's order.", "The remaining notes are on the crystal's structure and ground state.", "The gap in r²SCAN+rVV10 is typically 20 to 30% too narrow, by our tests."], "caution": "Some of these results are doubtful; see the notes after them.", "values": {"sites": {"Zr": {"Vzz_1e21_V_per_m2": 1.38, "asymmetry": 0.79, "isotope": "91Zr", "quadrupole_coupling_size_MHz": 5.88, "highest_NQR_line_MHz": 1.61}, "S1": {"Vzz_1e21_V_per_m2": 21.4, "asymmetry": 0.04, "isotope": "33S", "quadrupole_coupling_size_MHz": 35.9, "highest_NQR_line_MHz": 18.0}, "S2": {"Vzz_1e21_V_per_m2": 21.4, "asymmetry": 0.01, "isotope": "33S", "quadrupole_coupling_size_MHz": 35.8, "highest_NQR_line_MHz": 17.9}, "Br1": {"Vzz_1e21_V_per_m2": -15.9, "asymmetry": 0.82, "Vzz_axis": "at 89° to its shortest bond (to Zr)", "isotope": "79Br", "quadrupole_coupling_size_MHz": 119, "highest_NQR_line_MHz": 65.6}, "Br2": {"Vzz_1e21_V_per_m2": -16.5, "asymmetry": 0.75, "Vzz_axis": "at 88° to its shortest bond (to Zr)", "isotope": "79Br", "quadrupole_coupling_size_MHz": 123, "highest_NQR_line_MHz": 67.1}}}, "structure": {"cell": {"a": 6.745, "b": 6.908, "c": 7.214, "alpha": 66.9, "beta": 68, "gamma": 60.88}, "sites": [["Zr", "2i", 0.139, 0.2185, 0.0018], ["S", "2i", 0.0591, 0.585, 0.692], ["S", "2i", 0.2375, 0.4656, 0.1198], ["Br", "2i", 0.182, 0.9836, 0.7539], ["Br", "2i", 0.4084, 0.8406, 0.2458]], "relaxed_in": "r²SCAN+rVV10", "starting_structure": "a calculated one from the Open Quantum Materials Database"}, "ground_state": {"method": "r²SCAN+rVV10", "program": "dft", "energy_above_hull_meV_per_atom": 0, "magnetic_order": "none"}, "notes_on_the_results": {"notes": ["By Löwdin's projections, Br1's p orbital along the axis of Vzz holds 1.88 electrons, and the two across it 1.74 each on average; Br2's p orbital along the axis of Vzz holds 1.88 electrons, and the two across it 1.74 each on average. These counts move charge from anions to cations, so they compare only between sites with like neighbours, and to about 0.03 electron. In our tests an imbalance of under 0.2 electron followed the gradient poorly.", "Where the asymmetry is near 1, Vzz's sign and axis say little."]}, "run_times": {"this_property": ["r²SCAN+rVV10 single point with electric field gradients (10 atoms, 180 k-points): 14 s on 16 vCPUs (Intel Xeon).", "r²SCAN+rVV10 single point (10 atoms, 180 k-points): 9 s on 16 vCPUs (AMD EPYC).", "Together these used 6.1 vCPU-minutes."]}}